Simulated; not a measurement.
{"formula": "Ce3PbSn6", "space_group": "Cmmm", "property": "Mössbauer parameters", "of": {"nucleus": "119Sn"}, "method": {"name": "r²SCAN", "program": "dft", "known_error": "In our tests its isomer shifts missed 27 measured ones by 0.12 mm/s on average, and its splittings were typically a quarter off, and too large for tin(II)."}, "notes": ["The parameters are for atoms at rest. Velocities are for the γ ray of 23.87 keV. The splitting has the sign of eQVzz, for the excited level's tabulated quadrupole moment Q of −132 mb (Stone, IAEA, INDC(NDS)-0833, 2021). A site's number counts its element's sites in the structure's order.", "The hyperfine field rests on the calculated magnetic order, leaves out its orbital and dipolar parts, and isn't given as a value. At Sb in Pd₂MnSb it was 15% too large (Phys. Rev. C 13, OSTI 7362589).", "The isomer shift is against CaSnO₃ or SnO₂, from the density at the nucleus by a straight line that is fitted to the measured shifts of 27 sites. How well it ranks similar crystals hasn't been tested.", "Spin–orbit coupling is left out, which can move the gradients at and beside Ce, Pb and Sn. In our tests it moved some heavy elements' by next to nothing, and Bi's in Bi₂Se₃ by over half.", "The gradients are those of the magnetic state, whose order, uneven filling of the orbitals or slight distortion can give a site a gradient or an asymmetry that the structure's symmetry forbids.", "Where the asymmetry is near 1, the signs and Vzz's axis say little.", "The remaining notes are on the crystal's structure and ground state.", "r²SCAN leaves the 4f electron of trivalent Ce at the Fermi level, which can make an insulator a metal. A partly filled 4f shell has several states in r²SCAN, and a calculation can end in one that is up to 0.1 eV per atom above the lowest.", "r²SCAN can give a metal moments that are too large, or that the real one lacks, and can choose the wrong order."], "caution": "The crystal's structure or ground state is in some doubt; see the notes after the results.", "structure": {"cell": {"a": 4.574, "b": 26.148, "c": 4.666}, "sites": [["Ce", "2a", 0, 0, 0], ["Ce", "4i", 0, 0.184, 0], ["Pb", "2c", 0.5, 0, 0.5], ["Sn", "4i", 0, 0.4055, 0], ["Sn", "4j", 0, 0.0955, 0.5], ["Sn", "4j", 0, 0.2877, 0.5]], "relaxed_in": "r²SCAN", "starting_structure": "a calculated one from the Open Quantum Materials Database"}, "values": {"sites": {"Sn1": {"isomer_shift_mm_per_s": 2.32, "quadrupole_splitting_mm_per_s": -1.7, "Vzz_1e21_V_per_m2": 19.9, "asymmetry": 0.46, "Vzz_axis": "along c", "contact_hyperfine_field_T": null}, "Sn2": {"isomer_shift_mm_per_s": 2.31, "quadrupole_splitting_mm_per_s": -1.58, "Vzz_1e21_V_per_m2": 18.3, "asymmetry": 0.49, "Vzz_axis": "along a", "contact_hyperfine_field_T": null}, "Sn3": {"isomer_shift_mm_per_s": 2.21, "quadrupole_splitting_mm_per_s": 1.71, "Vzz_1e21_V_per_m2": -18.7, "asymmetry": 0.81, "Vzz_axis": "along c", "contact_hyperfine_field_T": null}}, "mean_isomer_shift_mm_per_s": 2.28}, "ground_state": {"method": "r²SCAN", "program": "dft", "energy_above_hull_meV_per_atom": 5, "magnetic_order": "antiferromagnetic", "kind_of_order_is_decided_in_this_method": false}, "notes_on_the_results": {"notes": ["At Sn1 the calculation gives a contact hyperfine field of size 0.3 T.", "At Sn2 the calculation gives a contact hyperfine field of zero.", "At Sn3 the calculation gives a contact hyperfine field of zero.", "By Löwdin's projections, Sn1's valence shell holds 1.47 s and 2.54 p electrons, of which the p orbital along the axis of Vzz holds 0.72 electrons, and the two across it 0.91 each on average; Sn2's valence shell holds 1.47 s and 2.55 p electrons, of which the p orbital along the axis of Vzz holds 0.73 electrons, and the two across it 0.91 each on average; Sn3's valence shell holds 1.45 s and 2.71 p electrons, of which the p orbital along the axis of Vzz holds 1.07 electrons, and the two across it 0.82 each on average. These counts move charge from anions to cations, so they compare only between sites with like neighbours, and to about 0.03 electron. In our tests such counts followed large changes of a gradient, but not always those of about 10%. In a few test crystals an s electron was worth about +3.6 mm/s of shift, and a p electron −0.4.", "The remaining notes are on the crystal's structure and ground state.", "The magnetic order is undecided, since the lowest states are too close to rank with confidence."]}, "run_times": {"this_property": ["r²SCAN single point with electric field gradients, 2 runs (20 atoms, spin-polarised): 5.6 min (180 k-points) and 13 min (384 k-points) on 16 vCPUs (Intel Xeon).", "r²SCAN single point (20 atoms, 240 k-points, spin-polarised): 5.7 min on 16 vCPUs (Intel Xeon).", "Together these used 6.4 vCPU-hours."]}}